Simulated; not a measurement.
{"formula": "ScAlN2", "space_group": "Pmc2_1", "property": "point defect", "of": {"defect": "Al on Sc's site"}, "method": {"name": "DD-RSH-CAM supercell at one k-point, with the atoms held where r²SCAN left them after a search in PBEsol, and corrected for its size", "program": "VASP 6.6.1, with our DFT code for the band gap and the permittivities, and pydefect 0.10.1 for the correction", "known_error": "This sort of defect wasn't checked systematically, but donors' levels deeper than 0.1 eV were 0.4 eV from measured ones on average, and anion vacancies' 0.2 eV."}, "notes": ["Charges from +2 to −2 were calculated, in a supercell of 64 atoms whose images lie 9.9 Å apart. There, at one mean-value k-point, away from Γ, VASP relaxed 14 defect structures with PBEsol, and then, with r²SCAN, the best at each charge that the defect held. A relaxation stops, often at its first step in the second functional, once it is predicted to gain under 4 meV more in the first or 8 meV in the second, and that gain is counted. One that runs out of steps may have up to 50 meV left. The size correction (after Kumagai and Oba) uses a static permittivity of 9.8 to 15.4 by axis.", "An electron that might trap itself beside it wasn't sought.", "The remaining notes are on the crystal's structure and ground state.", "The gap in r²SCAN is typically 20 to 30% too narrow, by our tests."], "caution": "Some of these results are doubtful; see the notes after them.", "structure": {"cell": {"a": 3.323, "b": 5.904, "c": 4.952}, "sites": [["Sc", "2a", 0, 0.1755, 0], ["Al", "2b", 0.5, 0.3403, 0.4814], ["N", "2a", 0, 0.1831, 0.5643], ["N", "2b", 0.5, 0.3594, 0.1015]], "relaxed_in": "r²SCAN", "starting_structure": "an ordered model of a disordered alloy, made by putting other elements into a structure from the Materials Project or the Crystallography Open Database and relaxing it with the learned potential PET-OMat"}, "values": {"stable_charges": null, "transition_levels": null}, "ground_state": {"method": "r²SCAN", "program": "our DFT code", "energy_above_hull_meV_per_atom": 197, "magnetic_order": "none"}, "notes_on_the_results": {"notes": ["VASP then ran DD-RSH-CAM on three of the defect's structures and on the perfect cell, with the atoms held. Those are the states that were stable in r²SCAN or might become so, and the hybrid hasn't tested any other charge. The valence-band top is the perfect cell's highest level, moved by r²SCAN's step from its k-point to the true top, and the gap of 4.7 eV is DD-RSH-CAM's by our DFT code. DD-RSH-CAM's share of exact exchange falls from 100% at short range to 19% at long range, which is the inverse of the crystal's electronic permittivity, and is half way between at 0.3 Å.", "Its levels in DD-RSH-CAM aren't settled, since at a charge of +1 a carrier has a wide orbital, which in so small a cell gains up to 0.4 eV too much by exchange with itself.", "Counting from the valence-band top, the study from r²SCAN's energies, in HSE06's gap of 4.2 eV, has (+1/0) at 0.14 eV. That puts (+1/0) 4.09 eV below HSE06's conduction-band bottom. That study's energy at a charge of +1 isn't plain r²SCAN's, whose self-interaction tends to spread a carrier. The trapped hole's energy is taken from its orbital, as calculated in the same structure without that carrier.", "These further numbers aren't settled. By DD-RSH-CAM's own states, at +2, +1 and 0, (+1/0) lies 0.40 eV above the valence-band top. The energy of so spread a hole depends on the cell. At its one k-point, the perfect crystal's highest filled level lies 0.17 eV below the valence-band top, and the hole gains up to 0.36 eV by exchange with itself.", "The remaining notes are on the crystal's structure and ground state.", "Another structure of this formula, one from the Materials Project in space group Pna2_1, lies 20 meV per atom below the crystal."]}, "run_times": {"this_property": ["Our DFT code, r²SCAN DFPT permittivity and Born charges with their ground state (8 atoms, 90 k-points, further k-points of its own for the field's response): 16 s on 4 vCPUs (AMD EPYC).", "Our DFT code, RPA@r²SCAN dielectric matrix at one q-point with its ground state (8 atoms, 4 k-points, 872 empty bands, 150 eV screening cutoff): 13 s on 4 vCPUs (AMD EPYC).", "Our DFT code, DD-RSH-CAM single point (8 atoms, 64 k-points): 20 s on 16 vCPUs (Intel Xeon).", "Our DFT code, DD-RSH-CAM's screened stand-in single point with band energies (8 atoms, 64 k-points, bands at 2 k-points): 21 s on 16 vCPUs (Intel Xeon).", "Our DFT code, r²SCAN single point (8 atoms, 90 k-points): 6 s on 4 vCPUs (Intel Xeon).", "Our DFT code, HSE06 single point with band energies (8 atoms, 64 k-points, bands at 2 k-points): 16 s on 16 vCPUs (AMD EPYC).", "Our DFT code, r²SCAN single point with band energies (8 atoms, 250 k-points, bands at 4 k-points): 10 s on 4 vCPUs (Intel Xeon).", "Our DFT code, r²SCAN DFPT Γ-point phonons, permittivity and Born charges with their ground state (8 atoms, 90 k-points, further k-points of its own for the field's response): 10 s on 16 vCPUs (AMD EPYC).", "pydefect, finite-size charge corrections, 22 runs: 2 to 4 s each on 4 vCPUs, summing to 53 s.", "Its runs, timed or not, include those on the perfect crystal, and the semilocal search for the defect's structures."]}}